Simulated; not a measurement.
{"formula": "Tl3CeCl7", "space_group": "Cm", "property": "Bader charges", "method": {"name": "r²SCAN+rVV10, with Bader's analysis of the density", "program": "our DFT code", "known_error": "In our tests on over 100 crystals, our DFT code's and VASP's mean charges of an element differed by 0.01 e in the median, and by about 0.3 e at most, in perchlorates, where our DFT code's match a calculation with all the electrons."}, "notes": ["A Bader charge is not an oxidation state: in a salt it's usually smaller, and in an alloy it also counts how the atoms share the space.", "Our own script averages the atoms' charges, and gives any maximum of the density on a bond between two like atoms of a non-metal or metalloid to those atoms.", "The values leave out spin–orbit coupling.", "The remaining notes are on the crystal's structure and ground state.", "Without spin–orbit coupling, the gap in r²SCAN+rVV10 of a halide of Tl or Pb is typically about 10% too narrow.", "With spin–orbit coupling a gap in r²SCAN+rVV10 is usually too narrow, so it needn't be nearer the real one than the gap without."], "caution": "The crystal's structure or ground state is in some doubt; see the notes after the results.", "values": {"mean_charges_e": {"Tl": 0.77, "Ce": 2.21, "Cl": -0.65}, "mean_basin_volumes_Å3": {"Tl": 30.9, "Ce": 17.7, "Cl": 30.2}}, "structure": {"cell": {"a": 8.968, "b": 10.507, "c": 7.331, "beta": 110.27}, "sites": [["Tl", "2a", 0, 0, 0], ["Tl", "4b", 0.0765, 0.245, 0.4477], ["Ce", "2a", 0.4957, 0, 0.9163], ["Cl", "2a", 0.1724, 0, 0.7064], ["Cl", "2a", 0.3845, 0, 0.2073], ["Cl", "2a", 0.6645, 0, 0.6769], ["Cl", "4b", 0.2256, 0.3414, 0.1409], ["Cl", "4b", 0.419, 0.2365, 0.7569]], "relaxed_in": "r²SCAN+rVV10", "starting_structure": "a calculated one from the Alexandria database"}, "ground_state": {"method": "r²SCAN+rVV10", "program": "our DFT code", "energy_above_hull_meV_per_atom": 34, "magnetic_order": "none"}, "notes_on_the_results": {"notes": ["The remaining notes are on the crystal's structure and ground state.", "The crystal's relaxation moved far from the starting structure."]}, "run_times": {"this_property": ["Our DFT code, r²SCAN+rVV10 single point with Bader charges (11 atoms, 128 k-points): 20 s on 16 vCPUs (Intel Xeon)."]}}